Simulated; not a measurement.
{"formula": "Sr2NiH6", "space_group": "Cmce", "property": "relaxed structure and formation energy", "method": {"name": "r²SCAN", "program": "dft", "known_error": "On compounds other than oxides and halides in our tests, it missed measured formation enthalpies by 0.06 eV per atom and volumes by 1.6% on average. Its competing phases and elements may have used any of our builds. Put on one zero, their energies agreed within 0.13 meV per atom in nine of ten, but about one magnetic run in fifty ended in another state."}, "notes": ["A learned potential took the relaxation's first steps, and DFT finished it. No distortion of lower symmetry was looked for, except any that an order of spins or orbitals brings, so the crystal may be unstable against one.", "The hull is built from a list of measured and predicted phases of these elements, in the same method. Most of those were relaxed by a learned potential and then loosely by DFT, which in a few left the potential's cell as it was.", "In our tests the cohesive energies of 22 transition metals missed by 0.4 eV per atom on average, and a compound carries its elements' errors in proportion.", "The formation energy leaves out zero-point energy, which matters with so much hydrogen.", "A label such as H1 counts that element's sites, in the structure's order."], "values": {"formation_energy_eV_per_atom": -0.534, "energy_above_hull_meV_per_atom": 0, "cohesive_energy_eV_per_atom": 3.01, "band_gap_eV": 1.0, "gap_is_direct": false, "least_direct_gap_eV": 1.03, "density_g_per_cm3": 3.95, "volume_Å3_per_atom": 11.21, "magnetic_order": "none", "dimensions_of_bonding": 3, "is_polar": false, "nearest_neighbours_Å": {"Ni–H": 1.53, "Sr–H": 2.41}, "neighbours": {"Sr": "12 H (4 at 2.41 to 2.42 and 8 at 2.74 to 2.77 Å) [SrH₁₂ cuboctahedron]", "Ni": "6 H (2 at 1.53, 2 at 1.58 and 2 at 2.24 Å) [NiH₄ square]", "H1": "1 Ni at 1.53 Å and 4 Sr at 2.74 Å", "H2": "4 Sr (2 at 2.41 and 2 at 2.42 Å)", "H3": "2 Ni at 1.58 and 2.24 Å (180° apart) and 4 Sr at 2.77 Å"}, "shortest_distances_of_other_pairs_Å": {"Sr–Ni": 3.35, "Sr–Sr": 3.82, "Ni–Ni": 3.82}, "lowest_mixture_of_other_formulas": [{"formula": "Sr4Ni3H12", "space_group": "Im-3m", "share_of_atoms": 0.528, "formation_energy_eV_per_atom": -0.51, "structure_is_by_analogy": true}, {"formula": "SrH2", "space_group": "Pnma", "share_of_atoms": 0.25, "formation_energy_eV_per_atom": -0.661, "structure_is_from": "the Materials Project"}, {"formula": "SrNiH6", "space_group": "R-3m", "share_of_atoms": 0.222, "formation_energy_eV_per_atom": -0.326, "structure_is_from": "Alexandria"}], "energy_above_that_mixture_meV_per_atom": -27}, "structure": {"cell": {"a": 13.841, "b": 5.401, "c": 5.401}, "sites": [["Sr", "8d", 0.3568, 0, 0], ["Ni", "4a", 0, 0, 0], ["H", "8d", 0.1102, 0, 0], ["H", "8e", 0.25, 0.2507, 0.25], ["H", "8f", 0, 0.2065, 0.2068]], "relaxed_in": "r²SCAN", "before_relaxation": {"source": "a guess, made by putting other elements into another crystal's structure, and relaxing or resizing it with learned potentials", "space_group": "Cmce", "cell": {"a": 13.972, "b": 5.392, "c": 5.393}, "sites": [["Sr", "8d", 0.3567, 0, 0], ["Ni", "4a", 0, 0, 0], ["H", "8d", 0.1097, 0, 0], ["H", "8e", 0.25, 0.2501, 0.25], ["H", "8f", 0, 0.2099, 0.2086]]}}, "notes_on_the_results": {"notes": ["Through its 12 H, Sr shares faces with 5 Sr and 4 Ni, edges with 4 Sr, and corners with 8 Sr. Through its 6 H, Ni shares faces with 8 Sr, and corners with 4 Ni (Ni–H–Ni 180°).", "The formation energy is relative to fcc Sr (ferromagnetic in r²SCAN, unlike the real metal; the moments lower that metal by about 8 meV per Sr atom), ferromagnetic fcc Ni and H₂ molecules.", "Another structure of this formula, one built by analogy with a form of Sr₂FeH₆, in space group Fm-3m, lies 7 meV per atom above the crystal.", "The relaxed crystal is itself among the listed phases, one built by analogy with a form of Sr₂PtH₆.", "No moments survive from a start with parallel spins.", "The band gap is indirect, from a point near k = (0.99, 0.41, 0) to a point near k = (1, 0, 0.45). The least direct gap lies at a point near k = (0.96, 0, 0.44). Here k is in the reciprocal axes of the conventional cell.", "At its size, the gap in r²SCAN is typically 20 to 40% too narrow, by our tests, and can be under half the real one."]}, "run_times": {"relaxation_and_ground_state": ["The learned potential PET-OMat, first guess at the structure, which DFT may not use (18 atoms): 9 s on 4 vCPUs (AMD EPYC).", "r²SCAN single point, 2 runs (18 atoms): 7 s (75 k-points, spin-polarised) and 13 s (200 k-points) on 4 vCPUs (AMD EPYC).", "r²SCAN relaxation (18 atoms, 120 k-points, 6 steps): 7 s on 16 vCPUs (AMD EPYC).", "r²SCAN single point with band energies, 2 runs (18 atoms, 75 k-points): 4 s (bands at 83 k-points) and 6 s (bands at 55 k-points) on 16 vCPUs (AMD EPYC).", "r²SCAN single point with band energies, 3 runs (18 atoms, 75 k-points): from 6 s (bands at 33 k-points) to 12 s (bands at 41 k-points) on 4 vCPUs (AMD EPYC), summing to 25 s.", "Together these used 8.1 vCPU-minutes."]}}